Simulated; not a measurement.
{"what": "the Ti 2p, O 1s and N 1s XPS lines at a defect", "defect": "Ti in place of Hf", "place": "2.1 Å from the electrode's outer plane at interface 1", "stack": "amorphous HfO₂ between TiN(001) electrodes", "series": ["XPS lines: Ti in place of the oxide's cation at the interface, for amorphous HfO₂ between electrodes, by the electrode"], "model": "The clean cell has 289 atoms and an area of 116 Å², with sides of 10.8 and 10.8 Å. It repeats the electrode and the oxide with no vacuum, so it's a shorted capacitor with two interfaces, whose outer planes of metal are 18.8 Å apart. The electrode is 5 atomic planes of rock-salt TiN(001). It has r²SCAN's lattice. The oxide has its exact formula, with no further oxygen for the electrode. So thin a glass lies partly in layers along the electrodes. The learned potential PET-MAD melted the oxide and cooled it over 19 ps to its bulk's density, with springs that kept the electrode whole and the layers from mixing. r²SCAN took the lowest of 3 such stacks, tried 14 local disturbances on it (none of the last round lowered it by over 0.06 eV), and relaxed its atoms and period. It is one model, and a real interface has many structures. A barrier comes from a straight line through the oxide's inner potentials, extended towards the metal, though in a glass they can bend. ", "method": "XPS binding energies by ΔSCF in VASP 6.6.1, with plane waves to 420 eV and PAW potentials, in the meta-GGA r²SCAN, the meta-GGA LAK and the GGA PBEsol, each self-consistent. A binding energy is the total energy with one core electron taken from one atom, less the ground state's, with the atoms held. The valence electrons relax about the hole. The hole is spherical and has no spin, and the other core electrons are frozen, so there are no multiplets, spin–orbit splittings, satellites or widths. The structures were relaxed beforehand in our DFT code's r²SCAN. The runs have the one k-point (¼, ¼, 0), 0.2 eV of Gaussian smearing and no spin. The electron goes to the Fermi level, so the cell stays neutral. The hole's periodic images are removed by this study's own model of a Gaussian charge between grounded plates, with the oxide's calculated optical permittivity. The metal's electrons screen the hole, partly on its own atom, whose gain is counted in the bands within about 1 eV of the Fermi level. Holes are made only in the metal and within about 5.5 Å of it, since in so small a cell a further one and its images can pull the oxide's conduction band down to the Fermi level. The defect has the lowest form that a search found near its site, from starts that were built by rule or proposed by learned potentials. It's named as it was built, and its bonds show what it became. Only a few of the added and near atoms have a hole. Most near ones were picked for a bond to an added atom or for the largest change of their potential in our DFT code, so they aren't typical. The Fermi level sets its charge. Its own images are removed by that model too, with the static permittivity and a charge that is fitted to the far atoms' levels. The PAW files are Hf_sv_GW, N, O and Ti_sv. Where mixing didn't settle, a run went on by direct minimisation, and any error from FEXCP is that first try's.", "known_errors": "Against measurements, this study's HSE06 values (r²SCAN's at metals) were off on average by 0.32 eV (28.4%) in 55 shifts of atoms at interfaces or defects (with the right sign in 50 of the 51 of 0.3 eV or more), 0.33 eV (12.1%) in 16 shifts between layers (with the right sign in 16 of the 16 of 0.3 eV or more) and 0.42 eV (42% of a typical shift of 1 eV) in 38 lines counted from another element's or from a metal's Fermi level. Our marks are 25% with nine right signs in ten for each of the first two groups, and 0.5 eV for the third. By those, the first misses. Without GeO₂'s values, whose miss led us to change Ge's PAW file, the first group was 0.29 eV (26.6%) off, and the first misses. 49 more measured values have no calculated one. A measured peak's assignment to a bonding is itself often inferred, and some were measured on another shell, as Ga's and Ge's 3d. Of the shifts in the first two groups, O's 12 were 0.50 eV (32.1%) off. As a test of the frozen core, HSE06's shifts between gas molecules were set against all-electron ΔSCF in PySCF: Ti 2p was, in one shift, 0.29 eV (7%) too large; O 1s was, on average over 15 shifts, 0.02 eV (1%) off; N 1s was, on average over 5 shifts, 0.07 eV (2%) off. The oxide's binding energies include this model's interface dipole, and are probably too high: against 18 measurements, such stacks' barriers for electrons in our DFT code's HSE06 were 0.8 eV off on average (25%) with oxidised interfaces and 1.3 eV (42%) with stoichiometric ones, mostly too low. In r²SCAN, in two stacks on Ru, a 4 × 4 mesh of k-points lowered the metal's line by 0.12 to 0.13 eV, which can be most of a metal atom's shift, and six of the oxide's by up to 0.06 eV (6% of a shift of 1 eV). In four stacks, twice the area moved eight of the oxide's lines by −0.07 to +0.12 eV. It raised most those whose hole draws part of an electron into the oxide, as happens where the barrier is low. ", "notes": ["A hole within 3.5 Å of the metal can take much of an electron from it. Its value is then that of this well-screened state, which lies up to about 1 eV under the poorly screened one, may hold only part of the line's intensity, and doesn't count in a mean line. That is so in r²SCAN, LAK and PBEsol for Ti290 with the defect."], "conventions": "A shift is positive where the binding energy is higher, and counts from a layer's mean line in the clean stack: Ti 2p and N 1s from that of the electrode and O 1s from that of the amorphous HfO₂. A mean line is that of the layer's regular inner atoms, with their mean initial state and the mean screening of up to three of them. In the oxide they are those 3 to 5.5 Å from the metal, which screens them more than it would a thick film, and so unevenly that this zero is uncertain by a few tenths of an eV. A shift's initial-state part is that of the core's Kohn–Sham level in the ground state, and its final-state part is the rest, which comes from how the hole is screened. Each binding energy is calculated as a difference from the same line in a gas, and put on an absolute scale by the measured Ti 2p₃/₂ at 465.4 eV in TiCl₄ (as given in Kahk, Faraday Discuss., 236, 364, 2022), O 1s at 539.9 eV in H₂O (as given in Huang, J. Chem. Theory Comput., 20, 7990, 2024) and N 1s at 405.56 eV in NH₃ (as given in Huang, J. Chem. Theory Comput., 20, 7990, 2024). A shift uses no measured value. Bader charges are our DFT code's, in r²SCAN, without the hole. Atoms keep their numbers in the clean stack. A depth counts from the plane that divides two layers, which an interface's own atoms can lie on either side of. Added atoms follow the last. A change is an atom's binding energy with the defect, less its own in the clean stack. Places in Å count from the defect's centre, with z across the layers.", "mean_lines_of_the_clean_stack": [{"line": "Ti 2p", "layer": "electrode", "inner_atoms": 13, "of_which_a_hole_counts_in_the_mean": 1, "shift_eV": "the zero", "Ti 2p₃/₂ binding energy from the Fermi level, eV": {"r²SCAN": 455.18, "LAK": 455.05, "PBEsol": 455.61}, "standard_deviation_of_their_initial_state_shifts_in_PBEsol_eV": 0.03}, {"line": "N 1s", "layer": "electrode", "inner_atoms": 13, "of_which_a_hole_counts_in_the_mean": 1, "shift_eV": "the zero", "N 1s binding energy from the Fermi level, eV": {"r²SCAN": 397.13, "LAK": 397.06, "PBEsol": 397.36}, "standard_deviation_of_their_initial_state_shifts_in_PBEsol_eV": 0.05}, {"line": "O 1s", "layer": "amorphous HfO₂", "inner_atoms": 30, "of_which_a_hole_counts_in_the_mean": 3, "shift_eV": "the zero", "O 1s binding energy from the Fermi level, eV": {"r²SCAN": 531.38, "LAK": 531.43, "PBEsol": 531.34}, "standard_deviation_of_their_initial_state_shifts_in_PBEsol_eV": 0.25, "part of the line that is screening by the other layers, in the continuum model, eV": -0.3}], "the_same_atoms_in_the_clean_stack": [{"atom": "O182", "place": "4.3 Å into the amorphous HfO₂ from the electrode's outer plane at interface 1", "bonds_angstrom": {"Hf275": 2.069, "Hf229": 2.099, "Hf224": 2.198}, "bond_angles_degrees": [102, 119, 122], "bader_charge": -1.38, "O 1s shift, eV": {"r²SCAN": 0.25, "LAK": 0.24, "PBEsol": 0.23}, "parts_of_PBEsol's_shift_eV": {"initial_state": 0.22, "final_state": 0.01}, "O 1s binding energy from the Fermi level, eV": {"r²SCAN": 531.62, "LAK": 531.66, "PBEsol": 531.57}, "its_gain_of_electrons_with_the_hole_in_r²SCAN": 0.01}, {"atom": "N121", "place": "in the electrode's outer plane at interface 1", "bonds_angstrom": {"Ti124": 2.149, "Ti129": 2.154, "Ti101": 2.156, "Ti125": 2.16, "Hf229": 2.171, "Ti128": 2.228}, "bader_charge": -1.86, "N 1s shift, eV": {"r²SCAN": 0.11, "LAK": 0.12, "PBEsol": 0.09}, "parts_of_PBEsol's_shift_eV": {"initial_state": 0.01, "final_state": 0.08}, "N 1s binding energy from the Fermi level, eV": {"r²SCAN": 397.24, "LAK": 397.18, "PBEsol": 397.45}}], "with_the_defect": [{"place": "2.1 Å into the amorphous HfO₂ from the electrode's outer plane at interface 1", "new_bonds_angstrom": {"N121–Ti290": 2.05, "O144–Ti290": 1.88, "O182–Ti290": 2.15, "O186–Ti290": 2.15, "O278–Ti290": 2.17, "O289–Ti290": 2.08}, "atoms_with_a_hole": [{"atom": "Ti290", "which": "added", "place": "2.1 Å into the amorphous HfO₂ from the electrode's outer plane at interface 1", "bonds_angstrom": {"O144": 1.883, "N121": 2.051, "O289": 2.084, "O186": 2.148, "O182": 2.148, "O278": 2.169}, "bader_charge": 2.07, "Ti 2p shift, eV": {"r²SCAN": 0.71, "LAK": 0.71, "PBEsol": 0.68}, "parts_of_PBEsol's_shift_eV": {"initial_state": 1.02, "final_state": -0.34}, "Ti 2p₃/₂ binding energy from the Fermi level, eV": {"r²SCAN": 455.89, "LAK": 455.76, "PBEsol": 456.29}, "its_gain_of_electrons_with_the_hole_in_r²SCAN": 1.38}, {"atom": "O182", "which": "bonded to the added Ti", "place": "4.3 Å into the amorphous HfO₂ from the electrode's outer plane at interface 1", "bonds_angstrom": {"Hf275": 2.032, "Ti290": 2.148, "Hf224": 2.167}, "bond_angles_degrees": [102, 119, 122], "bader_charge": -1.35, "O 1s shift, eV": {"r²SCAN": -0.3, "LAK": -0.31, "PBEsol": -0.25}, "parts_of_PBEsol's_shift_eV": {"initial_state": -0.11, "final_state": -0.14}, "O 1s binding energy from the Fermi level, eV": {"r²SCAN": 531.08, "LAK": 531.12, "PBEsol": 531.09}, "its_gain_of_electrons_with_the_hole_in_r²SCAN": 0.0, "change_eV": {"r²SCAN": -0.54, "LAK": -0.54, "PBEsol": -0.48}, "parts_of_PBEsol's_change_eV": {"initial_state": -0.33, "final_state": -0.15}}, {"atom": "N121", "which": "bonded to the added Ti", "place": "in the electrode's outer plane at interface 1", "bonds_angstrom": {"Ti290": 2.051, "Ti101": 2.104, "Ti124": 2.113, "Ti129": 2.126, "Ti125": 2.128, "Ti128": 2.197}, "bader_charge": -1.85, "N 1s shift, eV": {"r²SCAN": 0.23, "LAK": 0.24, "PBEsol": 0.22}, "parts_of_PBEsol's_shift_eV": {"initial_state": 0.18, "final_state": 0.04}, "N 1s binding energy from the Fermi level, eV": {"r²SCAN": 397.36, "LAK": 397.3, "PBEsol": 397.58}, "change_eV": {"r²SCAN": 0.12, "LAK": 0.12, "PBEsol": 0.13}, "parts_of_PBEsol's_change_eV": {"initial_state": 0.17, "final_state": -0.04}}], "near_atoms_angstrom": {"Ti290": [0.0, 0.0, 0.0], "O144": [-0.34, 1.85, 0.03], "N121": [0.03, -0.27, -2.03], "O289": [2.08, -0.11, -0.01], "O186": [-1.98, -0.84, 0.03], "O182": [-0.24, 0.2, 2.13], "O278": [0.37, -2.14, 0.03], "Ti125": [-0.36, 1.82, -2.1], "Ti124": [2.11, 0.12, -2.12], "Ti129": [-2.06, -0.63, -2.11], "Ti128": [0.53, -2.41, -2.16], "Hf243": [-1.56, -2.95, 0.09], "Hf161": [2.33, -2.31, 0.66], "N122": [-2.46, 1.4, -2.12], "N113": [1.71, 2.2, -2.2], "Hf275": [-1.58, -0.98, 3.08], "O255": [2.59, -1.14, 2.34]}, "PBEsol's initial-state changes of the near atoms' lines, with no hole, eV": {"O144 1s": 0.12, "N121 1s": 0.17, "O289 1s": -0.12, "O186 1s": -0.12, "O182 1s": -0.33, "O278 1s": -0.14, "Ti125 2p": -0.02, "Ti124 2p": 0.04, "Ti129 2p": 0.01, "Ti128 2p": 0.01, "Hf243 4f": -0.08, "Hf161 4f": -0.05, "N122 1s": -0.02, "N113 1s": -0.03, "Hf275 4f": -0.13, "O255 1s": -0.02}}], "agreement_of_the_functionals_on_the_changes": {"margin": 0.1, "all methods": {"on_each_atom's_sign": {"agree": 2, "disagree": 0}, "on_each_pair's_order": {"agree": 1, "disagree": 0}}, "LAK against r²SCAN": {"on_each_atom's_sign": {"agree": 2, "disagree": 0}, "on_each_pair's_order": {"agree": 1, "disagree": 0}, "mean_difference": 0.0, "mean_absolute_difference_as_percent_of_the_mean_size": 0.0, "mean_absolute_difference_in_changes_between_atoms_as_percent_of_their_mean_size": 0.0}, "PBEsol against r²SCAN": {"on_each_atom's_sign": {"agree": 2, "disagree": 0}, "on_each_pair's_order": {"agree": 1, "disagree": 0}, "mean_difference": 0.035, "mean_absolute_difference_as_percent_of_the_mean_size": 10.6, "mean_absolute_difference_in_changes_between_atoms_as_percent_of_their_mean_size": 7.6}}, "median minutes for one hole on 32 CPUs, with each functional starting from the last one's orbitals": {"PBEsol": 14.5, "r²SCAN": 10.3, "LAK": 10.4}, "run_times": ["single points of the ground state in VASP, in PBEsol, then r²SCAN, then LAK, 2 runs (289 atoms): 1,468 to 2,623 s each on 32 vCPUs (AMD EPYC, Intel Xeon).", "single points with a core hole in VASP, in PBEsol, then r²SCAN, then LAK, 10 runs (289 atoms): 1,462 to 4,070 s each on 32 vCPUs (AMD EPYC, Intel Xeon)."]}